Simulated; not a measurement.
{"formula": "LiTlS", "space_group": "P4/nmm", "property": "point defect", "of": {"defect": "Mg on Li's site"}, "method": {"name": "HSE06 supercell at one k-point, with the atoms held where r²SCAN+rVV10 left them after a search in PBEsol, and corrected for its size", "program": "VASP 6.6.1, with our DFT code for the band gap and the permittivities, and pydefect 0.10.1 for the correction"}, "notes": ["Charges from +1 to −1 were calculated, in a supercell of 48 atoms whose images lie 11.1 Å apart. There, at one mean-value k-point, away from Γ, VASP relaxed nine defect structures with PBEsol, and then, with r²SCAN+rVV10, the best at each charge that the defect held. A relaxation stops, often at its first step in the second functional, once it is predicted to gain under 4 meV more in the first or 8 meV in the second, and that gain is counted. One that runs out of steps may have up to 50 meV left. The size correction (after Kumagai and Oba) uses a static permittivity of 12 to 83 by axis.", "Only the nearest neighbours are listed, so longer bonds may be left out.", "A shallow level's depth isn't the hybrid's own, since the model takes its mass and permittivity from the study in r²SCAN.", "The remaining notes are on the crystal's structure and ground state.", "The gap in r²SCAN+rVV10 is typically 20 to 30% too narrow, by our tests.", "With spin–orbit coupling a gap in r²SCAN+rVV10 is usually too narrow, so it needn't be nearer the real one than the gap without."], "caution": "Some of these results are doubtful; see the notes after them.", "values": {"host_band_gap_eV": 1.51, "stable_charges": [1, 0], "transition_levels": [{"charges": "+1/0", "above_valence_band_eV": 1.51, "below_conduction_band_eV": 0.0, "kind": "shallow donor"}]}, "structure": {"origin_choice": 2, "cell": {"a": 3.919, "c": 8.35}, "sites": [["Li", "2a", 0.75, 0.25, 0], ["Tl", "2c", 0.25, 0.25, 0.3427], ["S", "2c", 0.25, 0.25, 0.8288]], "relaxed_in": "r²SCAN+rVV10", "starting_structure": "a calculated one, made by putting other elements into a structure from the Materials Project or the Crystallography Open Database and relaxing it with the learned potential PET-OMat"}, "ground_state": {"method": "r²SCAN+rVV10", "program": "our DFT code", "energy_above_hull_meV_per_atom": 34, "magnetic_order": "none"}, "notes_on_the_results": {"notes": ["VASP then ran HSE06 on two of the defect's structures and on the perfect cell, with the atoms held. Those are the states that were stable in r²SCAN or might become so, and the hybrid hasn't tested any other charge. The valence-band top is the perfect cell's highest level, moved by r²SCAN's step from its k-point to the true top, and the gap of 1.5 eV is HSE06's by our DFT code. These values leave out spin–orbit coupling, which narrows the ground state's gap by 0.15 eV.", "As the Fermi level rises through the gap, the defect's charge goes from +1 to 0. (+1/0) is shallow: no deeper state of its electron was found, and a hydrogen-like model with a calculated band mass of 0.28 free-electron masses binds it by under 0.01 eV. No negative state was found to be stable in the gap.", "Counting from the valence-band top, the study from r²SCAN+rVV10's energies, in the same gap, has (+1/0) shallow, under 0.01 eV from the conduction-band bottom by a hydrogen-like model.", "At a charge of +1, it has 4 S at 2.42 Å and 4 Li at 2.85 Å, where Li had 4 S at 2.43 Å and 4 Li at 2.77 Å.", "At a charge of −1 the extra electrons spread widely from each of the search's usual starting structures that settled in PBEsol, whose conduction band lies too low. So three distorted starting structures were relaxed again at a k-point where that band lies 0.09 eV higher. The lowest structure that kept those electrons localised gave no such state back at the usual k-point, with its atoms held. A DX centre isn't ruled out."], "on_the_method": {"known_error": "Twenty donors' levels were 0.13 eV from measured ones on average, but the eight deeper than 0.1 eV were 0.3 off and the worst 1.2."}}, "run_times": {"this_property": ["Our DFT code, r²SCAN single point, 2 runs (6 atoms): 5 s (64 k-points) and 7 s (294 k-points) on 4 vCPUs (Intel Xeon).", "Our DFT code, r²SCAN single point with band energies, 4 runs (6 atoms): from 5 s (64 k-points, bands at 20 k-points) to 8 s (64 k-points, bands at 64 k-points) on 4 vCPUs (Intel Xeon), summing to 24 s.", "Our DFT code, HSE06 single point with band energies (6 atoms, 128 k-points, bands at 4 k-points): 35 s on 16 vCPUs (Intel Xeon).", "Our DFT code, r²SCAN DFPT Γ-point phonons, permittivity and Born charges with their ground state (6 atoms, 128 k-points, further k-points of its own for the field's response): 31 s on 16 vCPUs (Intel Xeon).", "Our DFT code, r²SCAN DFPT Γ-point phonons with their ground state (6 atoms, 432 k-points): 33 s on 16 vCPUs (Intel Xeon).", "pydefect, finite-size charge corrections, 10 runs: 2 to 3 s each on 4 vCPUs (AMD EPYC), summing to 24 s.", "Its runs, timed or not, include those on the perfect crystal, and the semilocal search for the defect's structures."]}}